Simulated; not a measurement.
{"formula": "YScPt2Sb2", "space_group": "Pm", "property": "spin–orbit splittings at the band edges", "method": {"name": "r²SCAN with spin–orbit coupling", "program": "dft", "known_error": "In our tests on 11 semiconductors with no atom heavier than tellurium, r²SCAN's split-off energies were typically 5% under the measured ones (in Carrier and Wei, arXiv:cond-mat/0403409), while its gaps are usually too narrow, and its spin splittings have had only one test against measurement (Sakano et al., arXiv:1205.3005)."}, "notes": ["The bands, and so the gap, were made self-consistent with spin–orbit coupling, with no atom moved.", "Coordinates of k are in the reciprocal axes of the conventional cell.", "The remaining notes are on the crystal's structure and ground state.", "With spin–orbit coupling a gap in r²SCAN is usually too narrow, so it needn't be nearer the real one than the gap without."], "caution": "The crystal's structure or ground state is in some doubt; see the notes after the results.", "structure": {"cell": {"a": 9.158, "b": 4.574, "c": 13.724, "beta": 109.41}, "sites": [["Y", "1a", 0, 0, 0], ["Y", "1a", 0.2502, 0, 0.498], ["Y", "1a", 0.5024, 0, 0.9998], ["Y", "1b", 0.1242, 0.5, 0.7469], ["Sc", "1a", 0.7472, 0, 0.496], ["Sc", "1b", 0.3766, 0.5, 0.2498], ["Sc", "1b", 0.6262, 0.5, 0.7463], ["Sc", "1b", 0.8747, 0.5, 0.2502], ["Pt", "1a", 0.1875, 0, 0.8737], ["Pt", "1a", 0.4418, 0, 0.3701], ["Pt", "1a", 0.6859, 0, 0.8661], ["Pt", "1a", 0.9294, 0, 0.3708], ["Pt", "1b", 0.0665, 0.5, 0.133], ["Pt", "1b", 0.3244, 0.5, 0.6264], ["Pt", "1b", 0.5679, 0.5, 0.1322], ["Pt", "1b", 0.8036, 0.5, 0.6178], ["Sb", "1a", 0.1258, 0, 0.2512], ["Sb", "1a", 0.3793, 0, 0.7484], ["Sb", "1a", 0.6262, 0, 0.2504], ["Sb", "1a", 0.8694, 0, 0.7433], ["Sb", "1b", 0.2524, 0.5, 0.0032], ["Sb", "1b", 0.5019, 0.5, 0.495], ["Sb", "1b", 0.751, 0.5, 0.9988], ["Sb", "1b", 0.994, 0.5, 0.4956]], "relaxed_in": "r²SCAN", "starting_structure": "a calculated one from the Open Quantum Materials Database"}, "values": {"r²SCAN_gap_without_the_coupling_eV": 0.68, "r²SCAN_gap_with_the_coupling_eV": 0.52, "valence_top_at": "Γ", "conduction_bottom_at": "near k = (0, 0.48, 0.5)", "valence_spin_splitting_meV": 0, "valence_spin_splitting_coefficient_α_eV_Å": 0.06, "conduction_spin_splitting_meV": 12, "conduction_spin_splitting_coefficient_α_eV_Å": 0.21}, "ground_state": {"method": "r²SCAN", "program": "dft", "energy_above_hull_meV_per_atom": 10, "magnetic_order": "none"}, "notes_on_the_results": {"notes": ["Without the coupling, the valence edge at Γ has three levels within 16 meV. With it, the second pair of levels there lies 11 meV lower than the first, and the third 683 meV lower. The closest fit to one threefold level has a split-off energy of 678 meV. That doesn't count as a value, since without the coupling another level lies 928 meV lower, and the coupling here may be strong enough to mingle the two.", "Without the coupling, the conduction edge isn't a threefold level that lies clear of the other bands, so it gets no split-off energy.", "Spins at the valence edge: the band's two branches lie within 1 meV of each other. Near Γ they part by 2αk, with a linear coefficient α of 0.06 eV Å along [0 1 0], under 0.05 along [1 0 0], and next to nothing at right angles to both. The spins keep mostly to one axis, roughly along [1 0 2]. Their component along it makes up 100% of their squared length, with each direction of k weighted by its splitting squared. But the spin–orbit field that splits the branches keeps less to one axis than the spins do, since they follow it more fully along some axes than along others. The field's share, which is the largest α² over the sum of α² along α's three principal axes, is 73%, and counts as the overall share. Rashba's pattern makes up 49% of the spins' squared length, with the same weights.", "Spins at the conduction edge: the band's two branches lie 12 meV apart. The edge lies 0.029 Å⁻¹ from the zone-boundary point k = (0, 0.5, 0.5), where time reversal makes them meet, and 3.7 meV lower than the band there. Near that point they part by 2αk, with a linear coefficient α of 0.21 eV Å along [0 1 0] and next to nothing across it. The spins keep mostly to one axis, roughly along [1 0 0]. Their component along it makes up 99% of their squared length, with each direction of k weighted by its splitting squared. Rashba's pattern makes up 53% of the spins' squared length, with the same weights.", "The remaining notes are on the crystal's structure and ground state.", "The ground state's band edges weren't searched for again with spin–orbit coupling, so its gap with that may be too wide.", "Without spin–orbit coupling, a narrow gap in r²SCAN of a compound of Sb, Te, Hg or Tl can be too wide as well as too narrow."]}, "run_times": {"this_property": ["r²SCAN+SOC single point with band energies (24 atoms, 30 k-points, with a search for the band edges over many further k-points): 4.4 min on 16 vCPUs (AMD EPYC)."]}}